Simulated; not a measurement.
{"title": "Selective deposition: Hf(NO₃)₄ [tetrakis(nitrato)hafnium] on a layer of the inhibitor SiMe₂(NMe₂)₂ [bis(dimethylamino)dimethylsilane] on bare Ru(0001)", "layer": {"each_molecule_binds_by": "SiMe₂(NMe₂)₂ → SiC₆H₁₇N₂* + ½ H₂", "molecules_in_the_full_cell": 3, "molecules_per_nm2": 1.9, "note": "The layer is taken as given here, whether or not it would form and last at a process's temperature."}, "notation": "A star marks what is bound to the surface, and an inhibitor's group is written as its formula in square brackets.", "series": [{"series": "Selective deposition: Hf(NO₃)₄ [tetrakis(nitrato)hafnium] on a layer of SiMe₂(NMe₂)₂ [bis(dimethylamino)dimethylsilane] on each surface", "what_changes": "the surface"}, {"series": "Selective deposition: each precursor on a layer of SiMe₂(NMe₂)₂ [bis(dimethylamino)dimethylsilane] on bare Ru(0001)", "what_changes": "the precursor"}, {"series": "Selective deposition: Hf(NO₃)₄ [tetrakis(nitrato)hafnium] on a layer of each inhibitor on bare Ru(0001)", "what_changes": "the inhibitor"}], "method": {"slab": "The slab was cut from the bulk crystal, with 4 atomic layers. The lowest 2 are held at the bulk's places. Its pattern was then repeated in a wider cell. Learned potentials proposed the layer's packing. For this record DFT relaxed all but the 50 held atoms of the slab's 178 (Ru₁₀₀Si₃C₁₈H₅₁N₆), in a periodic cell of 13.49 by 13.49 Å at 120° (1.57 nm²) that is 27.5 Å high. Those atoms and that height are the full layer's.", "dft": "Plane-wave PAW DFT, with a cutoff of 540 eV (around which the plane waves fade out), a 2×2 mesh of k-points shifted from Γ by 0.5 and 0.5 of a step, Gaussian smearing of 0.2 eV and a dipole correction. Each gas is one molecule in a box, at the same cutoff. Structures were converged on r²SCAN+rVV10's own forces, to 0.05 eV/Å, or at worst 0.1, unless a doubt says otherwise, by our optimiser, in which a learned potential only chooses the next point. Each energy is then a single point with a search for lower electronic states, magnetic ones included. The values in optB88-vdW and rev-vdW-DF2 are such single points on r²SCAN+rVV10's structures, and not those methods' own minima or saddles.", "search": "The structures were proposed by the potential PET-MAD (PET-MAD-S 1.6, learned from r²SCAN without spin), with D3(BJ) added. For binding, the whole precursor was dropped on the layer from up to 32 starts, and the lowest were briefly annealed with the layer. A reaction's own start counts as bound too, unless the potential's way in to it has a hump that would hinder it. A lower start behind such a hump is noted, or listed as a reaction if it binds by over 1.8 eV. Each search's energies count from the lowest, in DFT, of a few forms of the layer alone, among them any lower one that it had itself made. These reactions were searched, unless a note says otherwise: the sort that is fastest on the clean face and up to two others, at the roomiest places that the layer leaves, and the likeliest of a few sorts of attack on the inhibitor. For each, the precursor was lowered into the layer from up to 32 starts, held with its bonds half made, and annealed. The lowest structures were climbed to saddles, or scanned along those bonds. Where the top was low, the precursor was also drawn back out by stages, to look for a higher point on its way in. DFT then converged the best path's top and its products, but didn't follow the path between them. A saddle has a negative curvature in DFT along the reacting bonds, and may have soft unstable motions besides. Where none was reached, the top is a structure that springs held, without the springs' energy, which can lie above or below the true saddle. Where the way in has a top too, the values are for the one whose free energy at 500 K is estimated to be higher, and each rate takes whichever is higher by its own method and temperature. A second learned potential also annealed some of the best structures, and its structure is used where DFT found that clearly lower. A lower pose or path, or another reaction altogether, may exist.", "states": "All of these are r²SCAN+rVV10's, unless a key names another method. An atom's number is its place in the cell, and a bonded neighbour is any atom within about 1.3 times the sum of the covalent radii, which at a saddle can be a mere contact. Energies count from the surface before the step, with any arriving gas far away. The dipole is the whole cell's, and is positive where its positive end is on top. The room above a site is the mean distance to the inhibitors' nearest heavy atom from points 1.5, 3 and 4.5 Å above it, each counted up to 6 Å. Positions are those of the precursor and the atoms that hold it, with the vacuum along +z.", "rates": "Rates are by transition-state theory, from each named method's energies on r²SCAN+rVV10's structures, with a value for each temperature. The spread is the range of the methods' logarithms. rev-vdW-DF2 and optB88-vdW are close kin, so their agreement shows little. Gases are ideal, with their translation, rigid rotation, symmetry number and spin. Estimated vibrations come from a rule of ours, which turns a gas's rigid motions into soft vibrations and is fitted to calculated ones, so their prefactors are only typical ones. On 919 calculated states, most of them outside that fit, it misses the free energy's thermal part by 12% on average (about 13-fold in a rate at 280 °C), and by far more with bulky ligands, so it's shifted to match a like calculated state where there is one. For a bulky precursor that is bonded or reacting on an insulator's layer, that shift instead comes from fits of ours to how tightly its structure is held, made on about 4,000 calculated states. With each face left out in turn, they miss those states' thermal part by 5% on average (about threefold in a rate at 250 °C). They're less sure in the most crowded states, and at a top that is no saddle. On a conductor's layer the same fits are used, and are less sure, since they were made on insulators. They're corrected there by half of their mean miss on the clean face, for that precursor or else for others. Every site is taken to cover 0.2 nm², to match the calculated one, to ignore its neighbours and to trap each molecule that strikes it while it's empty. Desorption follows from that by detailed balance. “At once” marks a constant over kT/h, about 10¹³ s⁻¹, where this theory fails and no spread is given. A reaction's rate is how fast an unreacted site is converted for good, if that were its only reaction. A product can fall back until its by-product leaves, or until a further step uses it up, which is assumed to take a second. Only the time that a site spends unreacted is counted, so a rate can exceed that step's. The rate includes the wait for a molecule, so it can't exceed the collisions, and methods that all reach that limit may still differ on the barrier. Tunnelling, other conformers and a weakly bound molecule's free gliding are left out, so the spread isn't the whole error. These are single steps on an ideal face, and not rates of growth."}, "known_errors": ["This method's transition states missed our check against measurements: r²SCAN+rVV10 put 18 of 19, mostly of small molecules on silicon and metals, lower against the gas than experiments do, and was off by 0.38 eV on average (76% of their mean size, or 3.7 decades in a rate at 250 °C), and rev-vdW-DF2 by 0.30 eV (59%). A second check judged r²SCAN+rVV10's mean errors by pass marks that we fixed beforehand. Its measurements are mostly of small molecules, and its desorptions mostly of weakly bound ones, near 200 K. The 55 free-energy barriers to desorption from metals were 22% off, mostly too high, which passes, but is no better than guessing one value for all (rev-vdW-DF2 was 30% off, mostly too low, and misses). Without Au and Ag r²SCAN+rVV10's error is 32%, which would miss. The 31 on bare oxides and graphite were 18% off, which passes (rev-vdW-DF2 was 29% off, and misses). The 20 prefactors of desorption were 1.5 decades off, mostly too high, which only just passes, but is no better than guessing one value for all. The 16 free-energy barriers to a first reaction on metals were 26% off, mostly too low, which misses (rev-vdW-DF2 was 26% off, mostly too low, and misses). The 14 free-energy barriers to a layer's decomposition on metals were 51% off, mostly too high, which misses, and is no better than guessing one value for all (rev-vdW-DF2 was 50% off, and misses). The worst was four times too high, in a perfect layer that left its fragments no free site, and 3 more layers gave no value. The 10 chances that a precursor reacts at a collision were 4.2 decades off, too high in 8, which misses, and is no better than guessing one value for all (rev-vdW-DF2 was 4.0 decades off, too high in 8, and misses). About half of those references are our estimates from the dose that saturates a face, whereas the calculation is for its best site. The 12 chances that H₂ or CH₄ reacts at a collision with a metal were 1.6 decades off, too high in 12, which passes (rev-vdW-DF2 was 1.0 decades off, too high in 10, and passes). The 43 full layers' densities were 27% off, which misses. On metals the outcome was right for 42 of 43 molecules that react on heating, and 18 of 27 that leave whole, which misses. Another 5 of its slowest cases hadn't ended. No rate was checked for a precursor of Mo, Ru or Hf, on a native oxide, or for any precursor on a layer.", "The layer is one packing in a small periodic cell, on an ideal slab, and a missing molecule repeats in every cell. A real layer has a range of gaps, and boundaries and dirt, and can spread aside to make room. A co-reactant can also change it, as by hydrolysing a silane's remaining ligands. So these numbers don't say whether a real film grows. No barrier in a layer has been checked against a measurement.", "Forty cases on layers were searched again, from another seed and with twice the effort. In r²SCAN+rVV10, 76 bound states moved by 0.06 eV on average (5% of the binding), and three were lower by 0.2 to 0.9 eV. 126 reactions' tops moved by 0.15 eV (13% of their mean distance from the gas's level): 12 were lower by 0.2 to 1.3 eV, and 14 higher by 0.2 to 1.0. So the fastest rate at 250 °C moved over a hundredfold on 17 of 75 faces. Both searches share their potentials and their rules for sites, and can miss the same path.", "Outside the rates, energies are electronic ones, extrapolated to no smearing, with no zero-point, thermal or entropy terms and no spin–orbit coupling. They hold for this slab and coverage, and the slab's size wasn't varied for this case.", "These are calculated steps on ideal slabs, and no forecast of whether or where a film grows, even where the methods agree. A rule that we built on such steps called 22 of 50 published cases of selective deposition rightly (44%), where always saying “no selectivity” gets 25."], "on_the_full_layer": {"the_layer_alone": {"room_above_the_roomiest_site_Å": 2.3, "work_function_eV": 2.97, "dipole_e_Å": 1.9}, "binding": {"doubts": ["Some of these results are doubtful; see the notes after them."], "value": {"quantity": "adsorption energy of the whole precursor, which is negative where it binds", "eV": {"r²SCAN+rVV10": -2.82, "optB88-vdW": -2.65, "rev-vdW-DF2": -2.25}, "agreement": "The slab's 3 methods with dispersion agree on the sign, and span 0.57 eV, or 20% of r²SCAN+rVV10's value."}, "held_by": "bonding of its N to the face's Ru and bonding of its O to the face's Ru", "shortest_distances_Å": {"its O to the face's Ru": 2.16, "its N to the face's Ru": 2.2}, "height_of_its_Hf_above_the_undisturbed_layer's_highest_heavy_atom_Å": -0.8, "bader_charge_of_the_bound_molecule_e": -1.44, "notes_on_the_results": {"doubts": ["The search moved inhibitors by up to 2.4 Å across the face, and the energies include that. No barrier to those moves was calculated, so the layer may block more than this shows."]}}, "reactions": [{"sort": "scission of its N–O bond", "equation": "Hf(NO₃)₄ → HfN₄O₁₂*, with its ring open", "outcome": "DFT converged a saddle, which in the learned potential leads from the whole precursor to the products.", "doubts": ["Some of these results are doubtful; see the notes after them."], "values": [{"quantity": "energy of the saddle, from the layer and the gas apart", "eV": {"r²SCAN+rVV10": -2.55, "optB88-vdW": -2.45, "rev-vdW-DF2": -2.04}, "agreement": "The slab's 3 methods with dispersion agree on the sign, and span 0.51 eV, or 20% of r²SCAN+rVV10's value."}, {"quantity": "barrier, from the bound precursor to the saddle", "eV": {"r²SCAN+rVV10": 0.27, "optB88-vdW": 0.2, "rev-vdW-DF2": 0.21}, "agreement": "The slab's 3 methods with dispersion span 0.07 eV, or 26% of r²SCAN+rVV10's value."}, {"quantity": "reaction energy with all the products on the surface, from the layer and the gas apart", "eV": {"r²SCAN+rVV10": -4.0, "optB88-vdW": -3.53, "rev-vdW-DF2": -3.21}, "agreement": "The slab's 3 methods with dispersion agree on the sign, and span 0.79 eV, or 20% of r²SCAN+rVV10's value."}], "states": [{"state": "the reaction's top", "energy_eV": -2.55, "lengths_Å": {"N181–O180": 1.8, "N181–Ru93": 2.11, "O180–Ru89": 3.05}, "height_of_its_Hf_above_the_undisturbed_layer's_highest_heavy_atom_Å": -0.9, "bonded_neighbours_Å": {"Ru89": "9 Ru at 2.55 to 2.74", "Ru93": "N181 2.11, 9 Ru at 2.60 to 2.72", "O180": "Hf179 1.96", "N181": "O183 1.33, O182 1.36, Ru93 2.11, Hf179 2.68"}, "bader_charges_e": {"Ru89": 0.03, "Ru93": 0.16, "O180": -0.94, "N181": 0.33}, "work_function_eV": 4.37, "dipole_e_Å": 0.66}, {"state": "the products on the surface", "energy_eV": -4.0, "lengths_Å": {"N181–O180": 3.13, "N181–Ru93": 2.5, "O180–Ru89": 2.05}, "height_of_its_Hf_above_the_undisturbed_layer's_highest_heavy_atom_Å": -1.7, "bonded_neighbours_Å": {"Ru89": "O180 2.05, 9 Ru at 2.61 to 2.78", "Ru93": "O183 2.24, 9 Ru at 2.54 to 2.82", "O180": "Hf179 1.95, Ru89 2.05", "N181": "O182 1.33, O183 1.35, Ru98 1.98"}, "bader_charges_e": {"Ru89": 0.26, "Ru93": 0.2, "O180": -1.16, "N181": 0.1}, "work_function_eV": 4.48, "dipole_e_Å": 0.56}], "positions_Å": {"the reaction's top": "Ru89 1.36 5.45 12.30; Ru93 2.68 7.79 12.33; Ru94 -0.01 7.83 12.28; Ru98 1.31 10.10 12.33; Hf179 2.11 7.27 16.79; O180 1.32 6.67 15.10; N181 1.92 8.15 14.27; O182 0.73 8.79 14.07; O183 2.56 8.70 15.29; O184 0.18 6.22 17.60; N185 -0.27 7.32 18.04; O186 -1.29 7.45 18.66; O187 0.50 8.33 17.75; O188 2.72 5.19 17.22; N189 2.78 5.31 18.51; O190 3.06 4.39 19.22; O191 2.53 6.49 18.92; O192 3.12 9.09 17.82; N193 4.29 8.67 17.59; O194 5.29 9.28 17.85; O195 4.33 7.50 17.04"}, "notes_on_the_results": {"doubts": ["The search moved inhibitors by up to 2.5 Å across the face, and the energies include that. No barrier to those moves was calculated, so the layer may block more than this shows."]}}], "not_searched": ["No further reaction was searched, since in the learned potential the precursor reacts freely with the face itself."], "rates": {"celsius": [150, 250, 350], "gas_pressure_Pa": 10, "log10_collisions_with_a_site_per_second": [4.1, 4.0, 4.0], "the_whole_molecule": {"vibrations": "estimated", "entropy_of_adsorption_J_per_mol_K_at_250_C_and_1_bar": -246, "desorption": {"log10_prefactor_per_second_at_250_C": 20.7, "arrhenius_activation_energy_eV_at_250_C": {"r²SCAN+rVV10": 2.76, "rev-vdW-DF2": 2.19, "optB88-vdW": 2.59}, "log10_rate_constant_per_second": {"r²SCAN+rVV10": [-12.2, -5.9, -1.7], "rev-vdW-DF2": [-5.5, -0.5, 2.9], "optB88-vdW": [-10.2, -4.3, -0.3], "spread": [6.7, 5.4, 4.6]}}, "log10_share_of_sites_taken_if_it_did_not_react": {"r²SCAN+rVV10": [0.0, 0.0, 0.0], "rev-vdW-DF2": [0.0, 0.0, 0.0], "optB88-vdW": [0.0, 0.0, 0.0], "spread": [0.0, 0.0, 0.0]}}, "reactions": [{"equation": "Hf(NO₃)₄ → HfN₄O₁₂*, with its ring open", "vibrations": "estimated", "over_its_transition_state_from_the_bound_molecule": {"log10_prefactor_per_second_at_250_C": 13.1, "arrhenius_activation_energy_eV_at_250_C": {"r²SCAN+rVV10": 0.25, "rev-vdW-DF2": 0.19, "optB88-vdW": 0.18}, "log10_rate_constant_per_second": {"r²SCAN+rVV10": [10.2, 10.8, 11.1], "rev-vdW-DF2": [10.9, 11.3, 11.6], "optB88-vdW": [11.0, 11.4, 11.7], "spread": [0.8, 0.6, 0.6]}}, "log10_reverse_rate_constant_per_second": {"r²SCAN+rVV10": [-3.8, -0.5, 1.7], "rev-vdW-DF2": [-0.5, 2.1, 3.9], "optB88-vdW": [0.6, 3.0, 4.7], "spread": [4.4, 3.5, 3.0]}, "log10_chance_that_a_colliding_molecule_reacts_before_it_leaves": {"r²SCAN+rVV10": [0.0, 0.0, 0.0], "rev-vdW-DF2": [0.0, 0.0, 0.0], "optB88-vdW": [0.0, 0.0, 0.0], "spread": [0.0, 0.0, 0.0]}, "log10_rate_per_site_per_second": {"r²SCAN+rVV10": [4.1, 4.0, 4.0], "rev-vdW-DF2": [4.1, 4.0, 4.0], "optB88-vdW": [4.1, 4.0, 4.0], "spread": [0.0, 0.0, 0.0]}}]}}, "on_the_layer_with_one_molecule_missing": {"the_layer_alone": {"room_above_the_roomiest_site_Å": 4.1, "work_function_eV": 3.05, "dipole_e_Å": 1.83}, "binding": {"notes_on_the_results": {"doubts": ["No sound bound state of the whole precursor was found, but a pose reacted as DFT relaxed it."]}}, "reactions": [{"sort": "scission of its N–O bond", "equation": "Hf(NO₃)₄ → HfN₄O₁₂*, with its ring open, where the product has changes beyond this equation (1 more N–O bond parted)", "outcome": "No barrier to the change of bonds was calculated, since in the learned potential this path's top lay over 0.4 eV under the gas, and the precursor didn't stay whole at its start.", "doubts": ["Some of these results are doubtful; see the notes after them."], "values": [{"quantity": "reaction energy with all the products on the surface, from the layer and the gas apart", "eV": {"r²SCAN+rVV10": -7.09, "optB88-vdW": -6.73, "rev-vdW-DF2": -6.32}, "agreement": "The slab's 3 methods with dispersion agree on the sign, and span 0.77 eV, or 11% of r²SCAN+rVV10's value."}], "states": [{"state": "the products on the surface", "energy_eV": -7.09, "lengths_Å": {"N155–O157": 2.66, "N155–Ru94": 2.09, "O157–Ru94": 2.09}, "height_of_its_Hf_above_the_undisturbed_layer's_highest_heavy_atom_Å": -1.7, "bonded_neighbours_Å": {"Ru94": "O157 2.09, N155 2.09, 9 Ru at 2.58 to 2.81, Hf153 3.29", "N155": "O154 1.33, O156 1.36, Ru94 2.09, Ru89 2.14", "O157": "Ru94 2.09, Ru98 2.12, Ru99 2.16, Hf153 2.10"}, "bader_charges_e": {"Ru94": 0.36, "N155": 0.06, "O157": -1.1}, "work_function_eV": 4.46, "dipole_e_Å": 0.57}], "positions_Å": {"the products on the surface": "Ru89 1.32 5.50 12.31; Ru93 2.75 7.79 12.29; Ru94 0.10 7.78 12.36; Ru95 -2.71 7.75 12.37; Ru98 1.32 10.13 12.33; Ru99 -1.37 10.16 12.40; Ru100 -4.09 10.15 12.31; Hf153 -0.98 8.43 15.40; O154 0.30 6.81 15.03; N155 1.09 6.86 13.96; O156 2.23 7.55 14.25; O157 0.04 9.30 13.79; O158 -2.39 8.63 17.13; N159 -2.37 7.39 17.46; O160 -3.08 6.93 18.32; O161 -1.54 6.69 16.79; O162 0.59 8.58 17.10; N163 0.69 9.85 17.05; O164 1.54 10.48 17.64; O165 -0.17 10.41 16.28; O166 -2.39 7.59 14.28; N167 -3.35 10.38 15.18; O168 -4.31 10.36 14.38; O169 -2.20 10.27 14.63"}, "notes_on_the_results": {"doubts": ["Bonds that the equation doesn't show have changed in the products on the surface (O166–N167 parted), and its energy includes that."]}}, {"sort": "the reaction of a pose as DFT relaxed it", "equation": "Hf(NO₃)₄ → its products* (O–N parted)", "outcome": "A pose that the learned potential had reached from the gas, with springs keeping the precursor whole, reacted as DFT relaxed it. No barrier before that pose was searched for.", "values": [{"quantity": "reaction energy with all the products on the surface, from the layer and the gas apart", "eV": {"r²SCAN+rVV10": -5.56, "optB88-vdW": -5.38, "rev-vdW-DF2": -4.96}, "agreement": "The slab's 3 methods with dispersion agree on the sign, and span 0.60 eV, or 11% of r²SCAN+rVV10's value."}], "states": [{"state": "the products on the surface", "energy_eV": -5.56, "height_of_its_Hf_above_the_undisturbed_layer's_highest_heavy_atom_Å": -1.4, "bonded_neighbours_Å": {"Hf153": "9 O at 2.03 to 2.34, N167 2.68, N163 2.70, N159 2.73, N155 2.78"}, "bader_charges_e": {"Hf153": 2.7}, "work_function_eV": 4.32, "dipole_e_Å": 0.71}]}], "not_searched": ["No further reaction was searched, since in the learned potential the precursor reacts freely with the face itself."], "rates": {"celsius": [150, 250, 350], "gas_pressure_Pa": 10, "log10_collisions_with_a_site_per_second": [4.1, 4.0, 4.0], "reactions": [{"equation": "Hf(NO₃)₄ → HfN₄O₁₂*, with its ring open, where the product has changes beyond this equation (1 more N–O bond parted)", "note": "No barrier was found on the path to its product, so its rate is an upper limit.", "vibrations": "estimated", "log10_chance_that_a_colliding_molecule_reacts_before_it_leaves": {"r²SCAN+rVV10": [0.0, 0.0, 0.0], "rev-vdW-DF2": [0.0, 0.0, 0.0], "optB88-vdW": [0.0, 0.0, 0.0], "spread": [0.0, 0.0, 0.0]}, "log10_rate_per_site_per_second_if_it_were_the_only_reaction": {"r²SCAN+rVV10": [4.1, 4.0, 4.0], "rev-vdW-DF2": [4.1, 4.0, 4.0], "optB88-vdW": [4.1, 4.0, 4.0], "spread": [0.0, 0.0, 0.0]}}, {"equation": "Hf(NO₃)₄ → its products* (O–N parted)", "note": "No barrier was found on the path to its product, so its rate is an upper limit.", "vibrations": "estimated", "log10_rate_per_site_per_second_if_it_were_the_only_reaction": {"r²SCAN+rVV10": [4.1, 4.0, 4.0], "rev-vdW-DF2": [4.1, 4.0, 4.0], "optB88-vdW": [4.1, 4.0, 4.0], "spread": [0.0, 0.0, 0.0]}}]}}, "run_times": ["annealing of the layer with the learned potential PET-MAD and D3(BJ), 2 runs (152 to 178 atoms): 376 to 826 s each on 16 vCPUs (AMD EPYC).", "search for the precursor's poses on the layer with the learned potential PET-MAD and D3(BJ), 2 runs (169 to 195 atoms): 920 to 1,005 s each on 16 vCPUs (AMD EPYC, Intel Xeon).", "search for the precursor's reaction in the layer with the learned potential PET-MAD and D3(BJ), 2 runs (169 to 195 atoms): 3,749 to 4,467 s each on 16 vCPUs (AMD EPYC, Intel Xeon).", "r²SCAN+rVV10 relaxation of a molecule in the DFT code, with the learned potential PET-MAD choosing the steps (17 atoms): 43 s on 16 vCPUs (AMD EPYC).", "r²SCAN+rVV10 single point of a molecule in the DFT code, with a search for lower electronic states (17 atoms): 58 s on 16 vCPUs (AMD EPYC).", "r²SCAN+rVV10 relaxation, with the learned potential PET-MAD choosing the steps, 10 runs (152 to 195 atoms): 114 to 5,661 s each on 16 vCPUs (AMD EPYC, Intel Xeon).", "anneals by molecular dynamics, and relaxations with a learned potential, and not DFT, 2 runs (195 atoms): 183 to 241 s each on one shared H100.", "r²SCAN+rVV10 single point, with a search for lower electronic states, 7 runs (152 to 195 atoms): 1,796 to 4,508 s each on 16 vCPUs (AMD EPYC, Intel Xeon).", "r²SCAN+rVV10 search for a saddle in the DFT code, with the learned potential PET-MAD choosing the steps, 2 runs (195 atoms): 564 to 600 s each on 16 vCPUs (AMD EPYC, Intel Xeon).", "rev-vdW-DF2 single point, with a search for lower electronic states, 7 runs (152 to 195 atoms): 1,012 to 2,743 s each on 16 vCPUs (AMD EPYC, Intel Xeon).", "optB88-vdW single point, with a search for lower electronic states, 7 runs (152 to 195 atoms): 970 to 3,571 s each on 16 vCPUs (AMD EPYC, Intel Xeon).", "rev-vdW-DF2 single point of a molecule in the DFT code, with a search for lower electronic states (17 atoms): 25 s on 16 vCPUs (AMD EPYC).", "optB88-vdW single point of a molecule in the DFT code, with a search for lower electronic states (17 atoms): 22 s on 16 vCPUs (AMD EPYC)."]}